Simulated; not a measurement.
{"formula": "TiNb11", "space_group": "Cmmm", "property": "electric field gradients and quadrupole couplings", "method": {"name": "r²SCAN", "program": "dft", "known_error": "In our tests on 74 crystals, 83 quadrupole couplings of various elements lay typically 10% from the measured ones, and within 25% four times in five, though small ones can be far off."}, "caution": "Some of these results are doubtful; see the notes after them.", "structure": {"cell": {"a": 4.662, "b": 13.998, "c": 6.596}, "sites": [["Ti", "2a", 0, 0, 0], ["Nb", "2d", 0, 0, 0.5], ["Nb", "4i", 0, 0.3371, 0], ["Nb", "4j", 0, 0.3339, 0.5], ["Nb", "4l", 0, 0.5, 0.2542], ["Nb", "8n", 0, 0.1684, 0.2496]], "relaxed_in": "r²SCAN", "starting_structure": "a guess, made by putting other elements into another crystal's structure, and relaxing or resizing it with learned potentials"}, "values": {"sites": null}, "ground_state": {"method": "r²SCAN", "program": "dft", "energy_above_hull_meV_per_atom": 11, "magnetic_order": "none"}, "notes_on_the_results": {"notes": ["The gradients are for atoms at rest. Vzz is the tensor's principal value of largest size, in 10²¹ V/m², and η its asymmetry. C_Q is the size of eQVzz/h, for ⁹³Nb, which has spin 9/2 and Q = −320 mb (Stone, IAEA, INDC(NDS)-0833, 2021). A site's number counts its element's sites in the structure's order. None is given as a value, since a gradient at Nb didn't settle.", "At Nb1, Vzz = +0.52 along c and η = 0.65, so ⁹³Nb has C_Q = 4.00 MHz and its highest NQR line at 0.644 MHz. A coarser mesh of k-points changes it by 13%.", "The gradient at Nb2 didn't settle, since its Vzz of about +0.21 changes by 0.11 on a coarser mesh of k-points.", "At Nb3, Vzz = −0.46 along c and η = 0.24, so ⁹³Nb has C_Q = 3.57 MHz and its highest NQR line at 0.592 MHz. A coarser mesh of k-points changes it by 21%.", "The gradient at Nb4 didn't settle, since its Vzz of about +0.82 changes by 0.27 on a coarser mesh of k-points.", "At Nb5, Vzz = +0.43 along its bonds to Nb and Ti and η = 0.76, so ⁹³Nb has C_Q = 3.32 MHz and its highest NQR line at 0.527 MHz. A coarser mesh of k-points changes it by 22%.", "By Löwdin's projections, Nb1's d orbitals hold 4.37 electrons, and dxy + dx²−y² − (dxz + dyz)/2 − dz² is +0.01, with z along the axis of Vzz; Nb3's d orbitals hold 4.37 electrons, and dxy + dx²−y² − (dxz + dyz)/2 − dz² is +0.01, with z along the axis of Vzz; Nb5's d orbitals hold 4.36 electrons, and dxy + dx²−y² − (dxz + dyz)/2 − dz² is −0.01, with z along the axis of Vzz. These counts move charge from anions to cations, so they compare only between sites with like neighbours, and to about 0.03 electron. A positive imbalance makes Vzz more positive, but uneven p orbitals, which aren't counted, often outweigh it.", "Vzz at other sites: Ti +0.49.", "At another element's site that isn't called unsure, a coarser mesh of k-points may change the gradient by up to a quarter, or by 0.04 × 10²¹ V/m² where it is small."]}, "run_times": {"this_property": ["r²SCAN single point with electric field gradients, 2 runs (12 atoms): 10 s (432 k-points) and 20 s (900 k-points) on 16 vCPUs (AMD EPYC).", "r²SCAN single point (12 atoms, 432 k-points): 14 s on 16 vCPUs (AMD EPYC).", "Together these used 12 vCPU-minutes."]}}